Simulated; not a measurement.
{"formula": "C6H6CuIN2O", "space_group": "P2_1/c", "property": "band gap", "method": {"name": "HSE06, without phonons or spin–orbit coupling, but for the values that name the coupling", "program": "dft", "known_error": "In our tests on 80 compounds of Cu or Ag, HSE06 missed the measured gap by 0.35 eV on average, and was usually too narrow."}, "notes": ["The change that spin–orbit coupling makes to the gap is from HSE06 made self-consistent with it.", "Coordinates of k are in the reciprocal axes of the conventional cell."], "values": {"band_gap_eV": 1.65, "gap_type": "indirect", "valence_top_at": "Γ", "conduction_bottom_at": "zone-boundary point k = (0, 0.5, 0)", "least_direct_gap_eV": 1.88, "least_direct_gap_at": "zone-boundary point k = (0.5, 0, 0)", "band_gap_with_spin_orbit_eV": 1.58, "least_direct_gap_with_spin_orbit_eV": 1.8}, "structure": {"cell": {"a": 13.459, "b": 3.984, "c": 14.987, "beta": 106.87}, "sites": [["Cu", "4e", 0.0394, 0.1622, 0.3066], ["C", "4e", 0.2058, 0.0234, 0.4795], ["C", "4e", 0.2634, 0.1929, 0.8704], ["C", "4e", 0.3049, 0.0167, 0.5429], ["C", "4e", 0.3183, 0.6561, 0.1309], ["C", "4e", 0.3646, 0.1897, 0.9288], ["C", "4e", 0.3861, 0.1641, 0.5159], ["O", "4e", 0.4043, 0.6143, 0.7657], ["N", "4e", 0.1851, 0.164, 0.3949], ["N", "4e", 0.4087, 0.7143, 0.1865], ["H", "4e", 0.1407, 0.5931, -0.0033], ["H", "4e", 0.2439, 0.0814, 0.8015], ["H", "4e", 0.2495, 0.7498, 0.1473], ["H", "4e", 0.4247, 0.0751, 0.9041], ["H", "4e", 0.4644, 0.1615, 0.5628], ["H", "4e", 0.474, 0.5067, 0.7892], ["I", "4e", 0.0594, 0.1624, 0.1396]], "relaxed_in": "r²SCAN+rVV10", "starting_structure": "a measured one from the Crystallography Open Database"}, "ground_state": {"method": "r²SCAN+rVV10", "program": "dft", "energy_above_hull_meV_per_atom": 316, "band_gap_eV": 0.75, "band_gap_with_spin_orbit_eV": 0.7, "magnetic_order": "none"}, "run_times": {"this_property": ["HSE06 single point with band energies (68 atoms, 18 k-points, bands at 6 k-points): 46 s on 32 vCPUs (AMD EPYC).", "HSE06 single point with band energies (68 atoms, 6 k-points, bands at 2 k-points): 31 s on 16 vCPUs (AMD EPYC).", "HSE06+SOC single point with band energies (68 atoms, 6 k-points, bands at 2 k-points): 2.8 min on 32 vCPUs (AMD EPYC).", "Together these used 2.1 vCPU-hours."]}}